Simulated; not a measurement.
{"formula": "Ba2ThMg2Bi4", "space_group": "C2/m", "property": "electric field gradients and quadrupole couplings", "method": {"name": "r²SCAN+rVV10", "program": "dft", "known_error": "In our tests on 74 crystals, 83 quadrupole couplings of various elements lay typically 10% from the measured ones, and within 25% four times in five, though small ones can be far off."}, "notes": ["The gradients are for atoms at rest. Vzz is the tensor's principal value of largest size. A coupling is the size of eQVzz/h, for the isotope's tabulated quadrupole moment Q (Stone, IAEA, INDC(NDS)-0833, 2021, and for Bi arXiv:2503.19488). A site's number counts its element's sites in the structure's order. The gradients are calculated with harder PAW data than usual, which can change the gradients at elements other than Bi by about a tenth.", "Spin–orbit coupling is left out, which can move the gradients at and beside Th and Bi. In our tests it moved some heavy elements' by next to nothing, and Bi's in Bi₂Se₃ by over half.", "The remaining notes are on the crystal's structure and ground state.", "The ground state's two gaps alone don't show whether spin–orbit coupling has inverted the bands.", "Without spin–orbit coupling, the gap in r²SCAN+rVV10 of a compound of Pb, Bi or Po can be far wider than the real one, as it is in PbTe and Bi₂Te₃.", "With spin–orbit coupling a gap in r²SCAN+rVV10 is usually too narrow, unless the bands are inverted, so it needn't be nearer the real one than the gap without."], "caution": "Some of these results are doubtful; see the notes after them.", "structure": {"cell": {"a": 17.03, "b": 4.68, "c": 8.415, "beta": 109.92}, "sites": [["Ba", "4i", 0.1303, 0, 0.5684], ["Th", "2a", 0, 0, 0], ["Mg", "4i", 0.3225, 0, 0.0098], ["Bi", "4i", 0.2054, 0, 0.2091], ["Bi", "4i", 0.4886, 0, 0.2577]], "relaxed_in": "r²SCAN+rVV10", "starting_structure": "a calculated one from the Alexandria database"}, "values": {"sites": {"Ba": {"Vzz_1e21_V_per_m2": 0.66, "asymmetry": 0.1, "isotope": "137Ba", "quadrupole_coupling_size_MHz": 3.78, "highest_NQR_line_MHz": 1.89}, "Th": {"Vzz_1e21_V_per_m2": 9.43, "asymmetry": 0.73, "isotope": "229Th", "quadrupole_coupling_size_MHz": 709, "highest_NQR_line_MHz": 196}, "Mg": {"Vzz_1e21_V_per_m2": 0.48, "asymmetry": 0.37, "isotope": "25Mg", "quadrupole_coupling_size_MHz": 2.29, "highest_NQR_line_MHz": 0.669}, "Bi1": {"Vzz_1e21_V_per_m2": 19.2, "asymmetry": 0.94, "Vzz_axis": "at 58° to its shortest bond (to Mg)", "isotope": "209Bi", "quadrupole_coupling_size_MHz": 196, "highest_NQR_line_MHz": 30.1}, "Bi2": {"Vzz_1e21_V_per_m2": 24.6, "asymmetry": 0.11, "Vzz_axis": "towards a neighbouring Mg", "isotope": "209Bi", "quadrupole_coupling_size_MHz": 251, "highest_NQR_line_MHz": 41.8}}}, "ground_state": {"method": "r²SCAN+rVV10", "program": "dft", "energy_above_hull_meV_per_atom": 13, "magnetic_order": "none"}, "notes_on_the_results": {"notes": ["By Löwdin's projections, Bi1's p orbital along the axis of Vzz holds 1.44 electrons, and the two across it 1.44 each on average; Bi2's p orbital along the axis of Vzz holds 1.35 electrons, and the two across it 1.32 each on average. These counts move charge from anions to cations, so they compare only between sites with like neighbours, and to about 0.03 electron. In our tests an imbalance of under 0.2 electron followed the gradient poorly.", "Where the asymmetry is near 1, Vzz's sign and axis say little."]}, "run_times": {"this_property": ["r²SCAN+rVV10 single point with electric field gradients (9 atoms, 135 k-points, 800 eV cutoff): 32 s on 16 vCPUs (Intel Xeon).", "r²SCAN+rVV10 single point (9 atoms, 135 k-points): 15 s on 16 vCPUs (Intel Xeon).", "Together these used 13 vCPU-minutes."]}}